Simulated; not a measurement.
{"formula": "BeI2", "space_group": "I4_1/acd", "property": "relaxed structure and ground state", "method": {"name": "vdW-DF3-opt2", "program": "VASP 6.6.1", "in_general": "The crystal is relaxed with density functional theory in VASP, a plane-wave PAW code, using vdW-DF3-opt2, a nonlocal van der Waals functional, with spin. DFT starts from a learned potential's guess (PET-MAD or PET-OMat) where that lies near the starting structure, and from the starting structure too where the guess goes far. A few collinear magnetic orders are tried wherever a moment survives, and the relaxation keeps the starting symmetry unless such an order lowers it. All this is at 0 K, for perfectly ordered crystals, without zero-point energy, spin–orbit coupling or a Hubbard U. VASP gives the energies, forces and stresses, and our own optimiser moves the atoms and the cell, with the stress corrected for the finite cutoff.", "caveats": ["Spin–orbit coupling, which is left out, may narrow this gap. In our tests on 207 iodides, pooled over methods from PBE and r²SCAN to hybrids and G₀W₀, it took 0.2 eV off the gap in the median, and up to 0.5."]}, "values": {"volume_Å3_per_atom": 32.02, "density_g_per_cm3": 4.54, "formation_energy_eV_per_atom": -0.56, "band_gap_eV": 3.73, "least_direct_gap_eV": 3.73, "magnetic_order": "none"}, "structure": {"origin_choice": 2, "cell": {"a": 11.934, "c": 21.581}, "sites": [["Be", "32g", 0.1004, 0.1255, 0.3123], ["I", "16d", 0, 0.25, 0.0061], ["I", "16e", 0.2152, 0, 0.25], ["I", "32g", 0.0223, 0.0142, 0.8758]], "relaxed_in": "vdW-DF3-opt2", "starting_structure": "a measured one from the Crystallography Open Database", "before_relaxation": {"space_group": "I4_1/acd", "origin_choice": 2, "cell": {"a": 12.19, "c": 21.325}, "sites": [["Be", "32g", 0.094, 0.127, 0.3118], ["I", "16d", 0, 0.25, 0.0073], ["I", "16e", 0.2057, 0, 0.25], ["I", "32g", 0.0277, 0.0202, 0.8757]]}}, "measured": ["Measured at an unlisted temperature: a = 12.190 Å and c = 21.325 Å (Zhurnal Neorganicheskoi Khimii 45, 1619, 2000; COD 1526855). The relaxed volume is 3.0% smaller. In the measured cell, the relaxed fractional coordinates put every atom within 0.12 Å of its measured place."], "notes_on_the_results": {"notes": ["Relaxed BeI₂: space group I4_1/acd, 48 atoms in the primitive cell, 32.02 Å³ per atom, 4.54 g/cm³", "Neighbours: Be has 4 I (2 at 2.41 and 2 at 2.43 Å) [BeI₄ tetrahedron, angles 104 to 113°]. I1 has 2 Be at 2.41 Å (105° apart). I2 has 2 Be at 2.43 Å (112° apart). I3 has 2 Be at 2.41 and 2.43 Å (105° apart). The shortest Be–Be distance is 3.82 Å.", "Formation energy: −0.560 eV per atom, from hcp Be (space group P6_3/mmc) and solid I₂ (space group Cmce).", "Magnetism: no moments survive from a start with parallel spins.", "Band gap (vdW-DF3-opt2): 3.73 eV, direct, at Γ. Spin–orbit coupling, which is left out, may narrow this gap. In our tests on 207 iodides, pooled over methods from PBE and r²SCAN to hybrids and G₀W₀, it took 0.2 eV off the gap in the median, and up to 0.5."]}, "run_times": {"this_calculation": ["The learned potential PET-MAD, first guess at the structure, which DFT may not use (48 atoms): 15 s on 4 vCPUs (AMD EPYC).", "VASP, vdW-DF3-opt2 single point, 2 runs (48 atoms): 3.7 min (9 k-points, spin-polarised, light settings) and 4.9 min (16 k-points) on 32 vCPUs.", "The learned potential PET-OMat, finite-difference Hessian to precondition DFT's relaxation (48 atoms): 13 s on 4 vCPUs (AMD EPYC).", "VASP, vdW-DF3-opt2 relaxation (48 atoms, 9 k-points, 5 steps): 12 min on 32 vCPUs (AMD EPYC).", "VASP, vdW-DF3-opt2 single point with band energies (48 atoms, 2×2×2 k-mesh, bands at 18 k-points): 9.2 min on 32 vCPUs (AMD EPYC).", "Together these used 16 vCPU-hours."]}}